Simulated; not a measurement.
{"reaction": "Al(dmamp)3 → Al(dmamp)2 + dmamp", "what": "Loss of dmamp from tris(1-dimethylamino-2-methyl-2-propoxo)aluminium as a radical, in the gas", "ligands": {"dmamp": "1-dimethylamino-2-methyl-2-propoxo"}, "about": "Each species is calculated as one uncharged molecule in vacuum, in its lowest form found, whatever its form in a real solid, liquid or vapour. Molecules are chosen to fill series, and some have never been made.", "series": ["Loss of dmamp from M(dmamp)3 as a radical, in the gas", "Loss of X from AlX3 as a radical, in the gas"], "method": {"program": "The DFT code, in Gaussian basis sets, with all electrons and scalar relativity (X2C).", "structures": "Shapes, conformers and spins were searched with the learned potential OrbMol-v2. The lowest few of each spin were then relaxed in PBE0-D3(BJ), which also gave the harmonic vibrations. That used x2c-TZVPPall on C and H, and the energies' basis on other atoms.", "energies": "Single points on those structures, each with a search for lower electronic states, in x2c-TZVPPall (quadruple zeta from K on) with added diffuse functions, and with no counterpoise correction. Open shells are unrestricted, and so is a singlet where that lowers it. Each species has the spin that is lowest in ωB97M-V, which is the main method. ωB97M(2) is a double hybrid.", "thermal_terms": "An ideal gas at 1 bar, of rigid rotors with PBE0-D3(BJ)'s unscaled harmonic vibrations. The entropy of modes under about 100 cm⁻¹ is damped by Grimme's formula. Only one conformer counts, so entropies and free energies of floppy molecules are rough. All the methods share these terms, and the spin–orbit shift.", "charges_and_bond_orders": "Intrinsic charges and spin populations come from the DFT code's own form of intrinsic atomic orbitals, and bond orders are Wiberg–Mayer indices in similar orbitals.", "spin_orbit_coupling": "Only degenerate radicals' first-order lowering is counted, from their PBE0 orbitals, or for a free atom from the DFT code's built-in PBE atom."}, "check_against_measurements": "This reaction counts as unchecked, as the check had too few cases like it. On 36 measured main-group bond enthalpies (nearly all to H, halogens or alkyls, and none of them to Ga or In), ωB97M-V is off by a mean of 10 kJ/mol (3.1%), and passes the marks that were set beforehand.", "check_of_the_search": "Of 139 random reactions that were searched again, with 2.5 times the effort and other random starts, 0 of 263 species and 2 of 32 saddles came out over 4 kJ/mol lower. The largest fall in a barrier was 41 kJ/mol (13%). The reaction enthalpies moved by a mean of 0.1 kJ/mol (0.04%). That leaves out 1 whose repeat hadn't ended.", "products_less_reactants": {"enthalpy_at_298_K_kJ_per_mol": {"ωB97M-V": 527.4, "PBE0-D3(BJ)": 469.2, "r²SCAN-D4": 453.4, "ωB97M(2)": 509.2}, "agreement": "The 4 values agree on its sign. They span 74 kJ/mol, or 14% of ωB97M-V's.", "its_parts_kJ_per_mol": {"ωB97M-V electronic energy": 539.4, "spin–orbit shift": 0.0, "PBE0-D3(BJ) zero-point energy": -13.7, "heating to 298 K": 1.6}, "PBE0-D3(BJ)_entropy_at_298_K_J_per_mol_K": 227, "ωB97M-V_Gibbs_energy_at_1_bar_kJ_per_mol": {"298 K": 460, "500 K": 412, "700 K": 364}, "D3(BJ)_dispersion's_part_of_PBE0's_value_kJ_per_mol": 40.0}, "the_broken_bond_in_PBE0-D3(BJ)": {"ligand": "dmamp", "binds": "by 1 of its 2 possible donor atoms", "distances_Å": {"Al–O": 1.719, "Al–N": 4.465}, "sum_of_those_bonds'_orders": 0.68, "relaxed_force_constant_N_per_m": 322, "ligand's_intrinsic_charge_e": -0.53, "ligand's_Bader_charge_e": -0.86, "electronic_energy_to_part_the_unrelaxed_fragments_kJ_per_mol": 507, "their_relaxation_afterwards_kJ_per_mol": {"the rest": -9, "the ligand": -17}}, "ceilings_on_the_rate": {"method": "A rough ceiling, as no path was searched: the equilibrium constant, times the rate at which the two products would rejoin if every collision of hard spheres 5 Å across did so, and at most kT/h. A barrier to rejoining, a change of spin or the need to line up makes the real rate lower, perhaps by powers of ten. It's the forward rate alone, in the high-pressure limit, so a small molecule at a reactor's pressure can be far slower, and a surface far faster. The rates aren't checked against measurements, and an error of 10 kJ/mol changes one 8-fold at 300 °C. The methods share their entropies, whose error can be tenfold too, and isn't in the spread.", "200 °C": {"log10_of_the_rate_per_s": {"ωB97M-V": -36.5, "PBE0-D3(BJ)": -30.1, "r²SCAN-D4": -28.4, "ωB97M(2)": -34.5}, "spread_across_methods_in_powers_of_ten": 8.2, "in_ωB97M-V": {"set_by": "the products' parting", "ΔH_kJ_per_mol": 526, "log10_of_the_prefactor_of_exp(−ΔH/RT)_per_s": 21.6}}, "300 °C": {"log10_of_the_rate_per_s": {"ωB97M-V": -26.3, "PBE0-D3(BJ)": -21.0, "r²SCAN-D4": -19.6, "ωB97M(2)": -24.7}, "spread_across_methods_in_powers_of_ten": 6.7, "in_ωB97M-V": {"set_by": "the products' parting", "ΔH_kJ_per_mol": 526, "log10_of_the_prefactor_of_exp(−ΔH/RT)_per_s": 21.5}}, "400 °C": {"log10_of_the_rate_per_s": {"ωB97M-V": -19.2, "PBE0-D3(BJ)": -14.7, "r²SCAN-D4": -13.4, "ωB97M(2)": -17.8}, "spread_across_methods_in_powers_of_ten": 5.7, "in_ωB97M-V": {"set_by": "the products' parting", "ΔH_kJ_per_mol": 525, "log10_of_the_prefactor_of_exp(−ΔH/RT)_per_s": 21.5}}}, "species": [{"species": "Al(dmamp)3", "name": "tris(1-dimethylamino-2-methyl-2-propoxo)aluminium", "formula": "C18H42AlN3O3", "spin": "singlet", "starts_relaxed": {"by the learned potential": 44, "by DFT, until clearly higher": 3}, "in_PBE0-D3(BJ)": {"bonds_to_the_centre": [{"ligand": "dmamp", "count": 1, "binds": "by 2 of its 2 possible donor atoms", "distances_Å": {"Al–O": 1.764, "Al–N": 2.137}, "sum_of_those_bonds'_orders": 0.94, "ligand's_intrinsic_charge_e": -0.34}, {"ligand": "dmamp", "count": 1, "binds": "by 2 of its 2 possible donor atoms", "distances_Å": {"Al–O": 1.764, "Al–N": 2.152}, "sum_of_those_bonds'_orders": 0.94, "ligand's_intrinsic_charge_e": -0.35}, {"ligand": "dmamp", "count": 1, "binds": "by 1 of its 2 possible donor atoms", "distances_Å": {"Al–O": 1.719, "Al–N": 4.465}, "sum_of_those_bonds'_orders": 0.68, "relaxed_force_constant_N_per_m": 322, "ligand's_intrinsic_charge_e": -0.53}], "angles_degrees": {"N–Al–N": [163], "N–Al–O": [82, 83, 89, 90, 96, 101], "O–Al–O": [115, 119, 125]}, "centre's_charge_e": {"intrinsic": 1.22, "Bader": 2.54}, "dipole_moment_D": 1.01, "highest_filled_level_eV": -5.78, "orbital_gap_eV": 5.54, "zero_point_energy_kJ_per_mol": 1584.8, "entropy_at_298_K_J_per_mol_K": 785, "strongest_harmonic_infrared_bands_[cm⁻¹,km/mol]": [[1039, 169], [1191, 252], [1249, 127], [3022, 212], [3125, 170]], "atoms_Å": "Al 0.000 0.000 0.000; O 0.302 1.696 0.380; C -0.540 2.695 -0.104; C -1.311 3.326 1.054; C 0.288 3.791 -0.772; C -1.575 2.058 -1.069; N -1.057 0.823 -1.665; C -0.137 1.104 -2.768; C -2.143 -0.017 -2.166; H -1.876 2.561 1.588; H -0.613 3.790 1.753; H -2.009 4.090 0.703; H 0.980 4.208 -0.039; H -0.348 4.599 -1.143; H 0.878 3.411 -1.605; H -1.896 2.763 -1.846; H -2.457 1.776 -0.493; H -0.626 1.733 -3.522; H 0.178 0.164 -3.212; H 0.748 1.610 -2.397; H -1.722 -0.948 -2.544; H -2.825 -0.253 -1.355; H -2.688 0.484 -2.976; O 0.953 -0.973 -1.122; C 2.310 -1.200 -0.919; C 2.614 -2.694 -1.014; C 3.126 -0.485 -1.996; C 2.701 -0.587 0.446; N 1.559 -0.569 1.371; C 1.298 -1.902 1.914; C 1.826 0.359 2.470; H 3.679 -2.892 -0.874; H 2.327 -3.047 -2.006; H 2.057 -3.277 -0.284; H 4.200 -0.613 -1.836; H 2.875 -0.887 -2.979; H 2.902 0.583 -1.991; H 2.979 0.456 0.289; H 3.557 -1.101 0.901; H 0.567 -1.827 2.714; H 0.885 -2.547 1.146; H 2.219 -2.344 2.314; H 0.957 0.400 3.125; H 2.697 0.036 3.052; H 1.991 1.354 2.065; O -1.354 -0.793 0.701; C -2.321 -1.023 1.669; C -3.666 -0.468 1.207; C -1.943 -0.359 2.992; C -2.469 -2.532 1.920; N -2.900 -3.306 0.773; C -1.806 -3.683 -0.095; C -3.654 -4.471 1.166; H -3.586 0.604 1.020; H -3.984 -0.977 0.298; H -4.437 -0.622 1.966; H -1.055 -0.821 3.426; H -1.729 0.697 2.827; H -2.750 -0.439 3.724; H -1.516 -2.918 2.323; H -3.215 -2.657 2.710; H -2.198 -4.189 -0.980; H -1.103 -4.376 0.406; H -1.253 -2.802 -0.408; H -3.061 -5.187 1.765; H -4.526 -4.177 1.754; H -4.008 -4.998 0.277"}}, {"species": "Al(dmamp)2", "name": "bis(1-dimethylamino-2-methyl-2-propoxo)aluminium", "formula": "C12H28AlN2O2", "spin": "doublet", "⟨S²⟩_in_ωB97M-V": 0.751, "starts_relaxed": {"by the learned potential": 32, "by DFT, until clearly higher": 2}, "in_PBE0-D3(BJ)": {"bonds_to_the_centre": [{"ligand": "dmamp", "count": 2, "binds": "by 2 of its 2 possible donor atoms", "distances_Å": {"Al–O": 1.773, "Al–N": 2.133}, "sum_of_those_bonds'_orders": 0.98, "ligand's_intrinsic_charge_e": -0.36}], "angles_degrees": {"N–Al–N": [174], "N–Al–O": [85, 92], "O–Al–O": [114]}, "centre's_charge_e": {"intrinsic": 0.72, "Bader": 1.79}, "centre's_intrinsic_spin_population": 0.82, "dipole_moment_D": 0.37, "highest_filled_level_eV": -3.44, "orbital_gap_eV": 3.06, "zero_point_energy_kJ_per_mol": 1057.1, "entropy_at_298_K_J_per_mol_K": 601, "strongest_harmonic_infrared_bands_[cm⁻¹,km/mol]": [[1034, 149], [1189, 124], [1244, 140], [3021, 311], [3127, 97]], "atoms_Å": "Al 0.000 0.000 0.000; O -0.751 -0.727 1.432; C -1.704 -0.028 2.168; C -3.018 -0.806 2.168; C -1.243 0.120 3.618; C -1.970 1.334 1.479; N -0.789 1.831 0.759; C 0.190 2.456 1.648; C -1.179 2.784 -0.280; H -3.348 -0.982 1.144; H -3.807 -0.268 2.701; H -2.873 -1.772 2.655; H -1.116 -0.875 4.049; H -0.286 0.633 3.695; H -1.977 0.664 4.217; H -2.336 2.086 2.189; H -2.739 1.182 0.720; H -0.273 3.264 2.227; H 0.611 1.717 2.324; H 1.006 2.857 1.049; H -1.867 2.299 -0.968; H -0.291 3.083 -0.837; H -1.642 3.676 0.159; O -1.056 0.062 -1.423; C -1.345 -1.094 -2.144; C -2.851 -1.348 -2.117; C -0.922 -0.922 -3.602; C -0.656 -2.300 -1.456; N 0.576 -1.910 -0.756; C 1.713 -1.754 -1.663; C 0.911 -2.883 0.283; H -3.371 -0.521 -2.603; H -3.198 -1.416 -1.085; H -3.115 -2.274 -2.635; H -1.471 -0.082 -4.031; H 0.140 -0.703 -3.700; H -1.146 -1.816 -4.191; H -0.458 -3.114 -2.164; H -1.330 -2.678 -0.686; H 1.544 -0.921 -2.339; H 2.603 -1.528 -1.077; H 1.875 -2.672 -2.241; H 1.132 -3.864 -0.155; H 1.788 -2.531 0.827; H 0.083 -2.957 0.982"}}, {"species": "dmamp", "name": "1-dimethylamino-2-methyl-2-propoxyl radical", "formula": "C6H14NO", "smiles": "CN(C)CC(C)(C)[O]", "spin": "doublet", "⟨S²⟩_in_ωB97M-V": 0.758}], "run_times": ["search over shapes, conformers and spins, with the learned potential OrbMol-v2, 3 runs (22 to 67 atoms): 70 to 1,222 s each on 4 vCPUs (AMD EPYC).", "PBE0-D3(BJ) relaxations and vibrations, in the DFT code (67 atoms): 1,246 s on 32 vCPUs (AMD EPYC).", "single points in four functionals, with PBE0's charges and bond orders, in the DFT code (67 atoms): 507 s on 32 vCPUs (AMD EPYC).", "PBE0-D3(BJ) relaxations and vibrations, in the DFT code (45 atoms): 1,251 s on 16 vCPUs (Intel Xeon).", "single points in four functionals, with PBE0's charges and bond orders, in the DFT code (45 atoms): 402 s on 16 vCPUs (Intel Xeon).", "PBE0-D3(BJ) relaxations and vibrations, in the DFT code (22 atoms): 129 s on 8 vCPUs (AMD EPYC).", "single points in four functionals, with PBE0's charges and bond orders, in the DFT code (22 atoms): 93 s on 8 vCPUs (AMD EPYC).", "PBE0-D3(BJ) single points of the two unrelaxed fragments, in the DFT code (45 atoms): 26 s on 16 vCPUs (AMD EPYC)."]}